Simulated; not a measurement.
{"formula": "CrHf2S4", "space_group": "C2/m", "property": "electric field gradients and quadrupole couplings", "method": {"name": "r²SCAN", "program": "dft", "known_error": "In our tests on 74 crystals, none a known magnet or with a U, 83 quadrupole couplings lay typically 10% from the measured ones, but small ones can be far off, and in four salts with nearly degenerate d orbitals Fe's Mössbauer splittings were mostly 1.6 to 3 times too large."}, "notes": ["The gradients are for atoms at rest. Vzz is the tensor's principal value of largest size. A coupling is the size of eQVzz/h, for the isotope's tabulated quadrupole moment Q (Stone, IAEA, INDC(NDS)-0833, 2021). A site's number counts its element's sites in the structure's order.", "Spin–orbit coupling is left out, which can move the gradients at and beside Hf. In our tests it moved some heavy elements' by next to nothing, and Bi's in Bi₂Se₃ by over half.", "The gradients are those of the magnetic state, whose order, uneven filling of the orbitals or slight distortion can give a site a gradient or an asymmetry that the structure's symmetry forbids. Where it makes a site's atoms differ, the largest is given. An NQR line leaves out the hyperfine field of that order, which would split it.", "The remaining notes are on the crystal's structure and ground state.", "Without a U, r²SCAN can turn an insulating sulfide or selenide with moments into a metal, as r²SCAN did GaV₄S₈ in our tests, though most such metals had no gap in HSE06 either.", "r²SCAN can give a metal moments that are too large, or that the real one lacks, and can choose the wrong order.", "r²SCAN puts the magnetic metals Cr, Fe and Co too low in energy beside many of their compounds, so this crystal's energy above the hull may be too high."], "caution": "Some of these results are doubtful; see the notes after them.", "structure": {"cell": {"a": 13.626, "b": 3.556, "c": 6.157, "beta": 116.59}, "sites": [["Cr", "2a", 0, 0, 0], ["Hf", "4i", 0.2575, 0, 0.2537], ["S", "4i", 0.1223, 0, 0.7983], ["S", "4i", 0.3738, 0, 0.7131]], "relaxed_in": "r²SCAN", "starting_structure": "a guess, made by putting other elements into a known structure and scaling its cell"}, "values": {"sites": {"Cr": {"Vzz_1e21_V_per_m2": -1.13, "asymmetry": 0.65, "isotope": "53Cr", "quadrupole_coupling_size_MHz": 4.1, "highest_NQR_line_MHz": 2.19}, "Hf": {"Vzz_1e21_V_per_m2": -7.58, "asymmetry": 0.15, "isotope": "177Hf", "quadrupole_coupling_size_MHz": 617, "highest_NQR_line_MHz": 132}, "S1": {"Vzz_1e21_V_per_m2": 2.54, "asymmetry": 0.78, "Vzz_axis": "towards a neighbouring Cr", "isotope": "33S", "quadrupole_coupling_size_MHz": 4.25, "highest_NQR_line_MHz": 2.33}, "S2": {"Vzz_1e21_V_per_m2": -3.29, "asymmetry": 0.33, "Vzz_axis": "at 53° to its shortest bond (to Hf)", "isotope": "33S", "quadrupole_coupling_size_MHz": 5.52, "highest_NQR_line_MHz": 2.81}}}, "ground_state": {"method": "r²SCAN", "program": "dft", "energy_above_hull_meV_per_atom": 27, "magnetic_order": "antiferromagnetic"}, "notes_on_the_results": {"notes": ["By Löwdin's projections, S1's p orbital along the axis of Vzz holds 1.53 electrons, and the two across it 1.56 each on average; S2's p orbital along the axis of Vzz holds 1.59 electrons, and the two across it 1.55 each on average. These counts move charge from anions to cations, so they compare only between sites with like neighbours, and to about 0.03 electron. In our tests an imbalance of under 0.2 electron followed the gradient poorly.", "At Cr and Hf, a coarser mesh of k-points may change the gradient by up to a quarter, or by 0.04 × 10²¹ V/m² where it is small."]}, "run_times": {"this_property": ["r²SCAN single point with electric field gradients, 2 runs (14 atoms, spin-polarised): 59 s (324 k-points) and 2.0 min (728 k-points) on 16 vCPUs (AMD EPYC).", "r²SCAN single point (14 atoms, 324 k-points, spin-polarised): 1.7 min on 16 vCPUs (AMD EPYC).", "Together these used 75 vCPU-minutes."]}}